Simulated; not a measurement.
{"formula": "C5H10N2O5", "space_group": "C2/c", "property": "refractive index and optical absorption", "method": {"name": "r²SCAN+rVV10 by independent particles, moved to HSE06's gap, without excitons, local fields, phonons or spin–orbit coupling", "program": "dft", "known_error": "In our tests on three crystals of molecules or rare-gas atoms the refractive index was 6 to 9% too high, partly because their relaxed cells are denser than the measured ones."}, "notes": ["Local fields, which are strong in a molecule or a molecular ion, would lower the index most along its bonds, and can halve the birefringence, though they hardly changed a carbonate's.", "The onsets rest on HSE06's gap, which is too narrow in such crystals, and leave out excitons, which lower a real edge and so take back much of that error, or reverse it. In our two tests, that gap lay 0.3 and 0.4 eV above the measured edge of absorption.", "Coordinates of k are in the reciprocal axes of the conventional cell.", "The remaining notes are on the crystal's structure and ground state.", "In a crystal of molecules, the gap in r²SCAN+rVV10 was typically 35 to 45% narrower than by G₀W₀ in our tests."], "values": {"refractive_index_at_long_wavelengths": 1.58, "electronic_permittivity": 2.5, "refractive_index_at_589_nm": 1.59, "refractive_index_at_589_nm_by_polarisation": {"at 25° from c": 1.46, "at 24° from a": 1.64, "along b": 1.68}, "birefringence_at_long_wavelengths": 0.211, "birefringence_at_589_nm": 0.22, "abbe_number": 61, "onset_of_direct_absorption_at_1_per_μm_eV": 6.7, "onset_above_band_gap_eV": 0.13, "onset_of_direct_absorption_at_10_per_μm_eV": 7.25, "direct_absorption_at_589_nm_per_μm": 0, "efficiency_of_an_ideal_solar_cell_0.5_μm_thick_by_direct_absorption_percent": 0.0}, "structure": {"cell": {"a": 18.584, "b": 6.438, "c": 6.179, "beta": 89.49}, "sites": [["C", "4e", 0, 0.2473, 0.25], ["C", "8f", 0.1601, 0.1256, 0.9161], ["C", "8f", 0.2169, 0.2887, 0.9418], ["H", "8f", 0.0583, 0.5062, 0.3368], ["H", "8f", 0.0615, 0.0887, 0.8238], ["H", "8f", 0.0954, 0.2641, 0.4], ["H", "8f", 0.1933, 0.4234, 0.0232], ["H", "8f", 0.2314, 0.3399, 0.778], ["O", "4e", 0, 0.0499, 0.25], ["O", "8f", 0.0976, 0.2041, 0.8561], ["O", "8f", 0.17, 0.0605, 0.4418], ["N", "8f", 0.0529, 0.3502, 0.3487]], "relaxed_in": "r²SCAN+rVV10", "starting_structure": "a measured one from the Crystallography Open Database"}, "ground_state": {"method": "r²SCAN+rVV10", "program": "dft", "energy_above_hull_meV_per_atom": 90, "magnetic_order": "none"}, "notes_on_the_results": {"notes": ["Every transition is moved up by 1.22 eV, which makes the least direct gap 6.57 eV, as in HSE06. That is also its band gap.", "The transition across r²SCAN+rVV10's least direct gap, at the zone-boundary point k = (1, 0, 0), is forbidden or nearly so: its Kane energy 2|p|²/m is under 0.01 eV. The first transition at that point whose mean Kane energy is 1 eV or more lies 1.37 eV higher.", "Some polarisation reaches 1 per μm at 6.68 eV, and at 6.92 eV all of them do, a spread of 0.24 eV. The first polarisation lies at 12° from a and the last along b, 90° apart.", "Up to 14 eV, the mean ε₂, smoothed by 0.1 eV, has peaks of 3.7 at 8.1 eV and 1.5 at 10.4 eV.", "The remaining notes are on the crystal's structure and ground state.", "Its volume ends 6% smaller than in the measured structure from which it began. The calculation leaves out thermal and zero-point expansion."]}, "run_times": {"this_property": ["HSE06 single point with band energies (44 atoms, 15 k-points, bands at 6 k-points): 19 s on 16 vCPUs (Intel Xeon 6975P-C).", "r²SCAN+rVV10 single point with independent-particle optics (44 atoms, 60 k-points, 167 bands, k·p interpolation between the k-points): 23 s on 16 vCPUs (Intel Xeon).", "r²SCAN+rVV10 single point with independent-particle optics (44 atoms, 60 k-points, 1 k-point for the optics, 68 empty bands): 13 s on 16 vCPUs (AMD EPYC).", "Together these used 15 vCPU-minutes."]}}